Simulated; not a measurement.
{"formula": "Ca3Pd2Cu7", "space_group": "R-3m", "property": "relaxed structure and formation energy", "method": {"name": "r²SCAN", "program": "dft", "known_error": "On alloys and other crystals with few anions or none in our tests, it missed measured formation enthalpies by 0.05 eV per atom and volumes by 1.5% on average. Its competing phases and elements may have used any of our builds. Put on one zero, their energies agreed within 0.13 meV per atom in nine of ten, but about one magnetic run in fifty ended in another state."}, "notes": ["A learned potential took the relaxation's first steps, and DFT finished it. No distortion of lower symmetry was looked for, except any that an order of spins or orbitals brings, so the crystal may be unstable against one.", "The hull is built from a list of measured and predicted phases of these elements, in the same method. Most of those were relaxed by a learned potential and then loosely by DFT, which in a few left the potential's cell as it was.", "In our tests the cohesive energies of 22 transition metals missed by 0.4 eV per atom on average, and a compound carries its elements' errors in proportion.", "The states at the Fermi level are averaged over about 0.1 eV.", "A label such as Ca1 counts that element's sites, in the structure's order.", "The formation energy is relative to fcc Ca, fcc Pd (ferromagnetic in r²SCAN, unlike the real metal; the moments lower that metal by about 10 meV per Pd atom) and fcc Cu.", "Our list of phases has no other structure of this formula, so none was compared."], "structure": {"cell": {"a": 5.144, "c": 25.578}, "sites": [["Ca", "3a", 0, 0, 0], ["Ca", "6c", 0, 0, 0.1403], ["Pd", "6c", 0, 0, 0.3323], ["Cu", "3b", 0, 0, 0.5], ["Cu", "18h", 0.166, 0.834, 0.4172]], "relaxed_in": "r²SCAN", "before_relaxation": {"source": "a calculated one from the Alexandria database", "space_group": "R-3m", "cell": {"a": 5.2, "c": 25.907}, "sites": [["Ca", "3a", 0, 0, 0], ["Ca", "6c", 0, 0, 0.1401], ["Pd", "6c", 0, 0, 0.3327], ["Cu", "3b", 0, 0, 0.5], ["Cu", "18h", 0.1665, 0.8335, 0.4174]]}}, "values": {"formation_energy_eV_per_atom": -0.236, "energy_above_hull_meV_per_atom": 64, "cohesive_energy_eV_per_atom": 3.71, "band_gap_eV": 0.0, "states_at_fermi_level_per_eV_per_atom": 0.42, "unenhanced_sommerfeld_coefficient_mJ_per_K2_per_mol_of_atoms": 0.98, "density_g_per_cm3": 6.61, "volume_Å3_per_atom": 16.28, "magnetic_order": "none", "dimensions_of_bonding": 3, "is_polar": false, "nearest_neighbours_Å": {"Cu–Cu": 2.56, "Pd–Cu": 2.59, "Ca–Cu": 2.95, "Ca–Pd": 2.97}, "neighbours": {"Ca1": "6 Pd at 2.97 Å, 12 Cu at 3.35 Å and 2 Ca at 3.59 Å", "Ca2": "12 Cu (6 at 2.95, 3 at 3.05 and 3 at 3.17 Å) and 4 Ca (3 at 3.26 and 1 at 3.59 Å)", "Pd": "6 Cu (3 at 2.59 and 3 at 2.63 Å), 3 Ca at 2.97 Å and 3 Pd at 2.97 Å", "Cu1": "6 Cu at 2.58 Å and 6 Ca at 3.05 Å [icosahedron]", "Cu2": "5 Cu (2 at 2.56 and 3 at 2.58 Å), 2 Pd at 2.59 and 2.63 Å and 5 Ca (2 at 2.95, 1 at 3.17 and 2 at 3.35 Å) [icosahedron]"}, "lowest_mixture_of_other_formulas": [{"formula": "CaCu5", "space_group": "P6/mmm", "share_of_atoms": 0.5, "formation_energy_eV_per_atom": -0.115, "structure_is_from": "the Materials Project"}, {"formula": "CaPdCu", "space_group": "Imma", "share_of_atoms": 0.5, "formation_energy_eV_per_atom": -0.485, "structure_is_from": "Alexandria"}], "energy_above_that_mixture_meV_per_atom": 64}, "notes_on_the_results": {"notes": ["No lower state came from starting with parallel spins."]}, "run_times": {"relaxation_and_ground_state": ["The learned potential PET-MAD, first guess at the structure, which DFT may not use (12 atoms): 19 s on 4 vCPUs (AMD EPYC).", "r²SCAN single point, 5 runs (12 atoms): from 10 s (196 k-points, spin-polarised, light settings) to 26 s (500 k-points) on 4 vCPUs, summing to 85 s.", "r²SCAN relaxation (12 atoms, 196 k-points, 5 steps): 6 s on 16 vCPUs (AMD EPYC).", "r²SCAN single point with band energies (12 atoms, 256 k-points, bands at 150 k-points): 8 s on 16 vCPUs (AMD EPYC).", "Together these used 11 vCPU-minutes."]}}